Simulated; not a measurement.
{"material": "amorphous SiO₂/largely crystalline HfO₂ with an oxide layer of 75% Nb and 25% Zr", "family": "dipole layers between amorphous silica and largely crystalline hafnia", "design": {"dopant": "Nb", "codopant": "Zr", "share": 25}, "added_cations_1e14_per_cm2": {"Nb": 5.44, "Zr": 1.81}, "method": "Learned potentials made this structure. NEP89 quenched the two films, and PET-MAD relaxed them, and then, with every mass set to 25 u, melted the middle of the stack at 5000 K, held it at 3200 K for 4.5 ps, cooled it to 1400 K in 9 ps and then to 100 K, and relaxed it. r²SCAN at 500 eV (PAW, Γ point, dipole correction) then relaxed it for up to 12 steps, towards 0.12 eV/Å. Atoms tagged 0 stayed where the potentials put them, and those tagged 2 moved as one body. The undoped stacks' and crystalline oxides' values were calculated beforehand in the DFT code, with the same PAW files. A threshold shift is the vacuum step of a blank, which is the same stack with a layer of HfO₂, less this stack's.", "check_against_measurements": "This method missed its check: for six elements, differences between mean shifts were 0.32 V off, where 0.25 was allowed and predicting no change gives 0.44. That supports a large change's direction, and not its size. The other quantities are unchecked. No measured shift was compared for Nb. No measured shift was compared for Zr.", "limits": "There is no silicon channel, gate metal or fixed charge, and the layer was put at the interface by hand. The potentials have no explicit long-range electrostatics. PET-MAD's energies favour large dipoles more than r²SCAN's do, so it probably exaggerates differences between layers. The slab's free faces can set its gap. The melt's height is fixed by an assumed volume for each oxide, which the added thickness mostly repeats.", "note": "This is one small glass. Its step scatters from glass to glass by 0.6 to 1.2 V, depending on the layer, so only the mean of many is a prediction. A state's shares are as the DFT code divides it among the atoms, and another division would give other shares.", "zero_of_the_shifts": "The blank only adds HfO₂ to HfO₂, which should shift nothing, yet its vacuum step lies 0.26 ± 0.05 V from that of the stack with no layer, for an unknown cause. So the zero of these shifts is unsure by about that much, and those from the blank were mostly more negative than the measured ones. This layer's mean shift is negative from the blank and positive from the stack with no layer, so the calculation doesn't show which way it moves a threshold.", "threshold_shift_of_all_cells_V": {"mean": -0.156, "standard_error": 0.06, "cells": 126, "mean_from_the_stack_with_no_layer": 0.112}, "r2SCAN": {"vacuum_step_hafnia_less_silica_eV": -2.339, "slab_gap_eV": 3.197, "highest_filled_state_shares": {"O": 0.96, "Si": 0.04, "Hf": 0.0, "Nb": 0.0, "Zr": 0.0}, "lowest_empty_state_shares": {"O": 0.35, "Si": 0.0, "Hf": 0.16, "Nb": 0.44, "Zr": 0.04}, "threshold_shift_V": 0.484, "largest_force_left_eV_per_angstrom": 0.113, "dopants": {"Nb": {"effective_coordination_number": 4.57, "oxygen_bond_angstrom": 1.923, "share_of_its_oxygens_on_Si": 0.21, "share_of_its_oxygens_on_Hf": 0.64}, "Zr": {"effective_coordination_number": 5.01, "oxygen_bond_angstrom": 2.074, "share_of_its_oxygens_on_Si": 0.33, "share_of_its_oxygens_on_Hf": 0.42}}, "Si_O_Si_bridges": 43, "oxygens_on_one_Si": 11, "O_O_bonds": 0}, "structure_from_the_learned_potentials": {"cell_angstrom": [10.5, 10.5, 30.0], "elements": "O O O O O O O O O O Si O O Si O Si O Si Si Si O O Si O Si Si O O O O O O O O O Si Si Si Si O O O O Si Si Si Si O O O O O O Si O Si Si Si O Si Si O O O Si O O O O O O O Hf O O Hf O O O Hf Hf O Hf O Hf Hf Hf Hf O Hf O O Hf O O O Hf Hf Hf O O O O O O O O O O O O Hf Hf O Hf Hf O O O Hf O O Hf O O O O O Hf O O O O O O Hf O O Hf O O O O Hf O O O O Nb Zr O O O Nb Nb O Zr O O Nb O Nb O O O O O O O O Nb", "tags": "000000101001100110010111001110000001011111110011010100101011101010111111111211222211112211212122112222211112221211221211111121212122122122112222111111111111111111111111111", "positions_angstrom": [[5.554, 1.892, 6.362], [6.562, 4.452, 5.854], [10.26, 9.547, 7.8], [0.335, 1.472, 8.918], [4.855, 10.169, 7.727], [3.696, 0.195, 5.386], [10.011, 3.863, 11.755], [0.95, 10.071, 5.473], [4.002, 5.993, 18.531], [6.982, 8.707, 7.828], [5.445, 3.518, 6.656], [4.16, 4.874, 13.548], [2.114, 0.816, 12.032], [2.313, 3.588, 6.29], [0.058, 5.784, 8.065], [4.268, 6.292, 9.547], [1.84, 5.221, 12.578], [0.138, 5.9, 6.451], [1.889, 1.726, 8.522], [3.373, 4.567, 14.93], [4.656, 7.613, 8.632], [2.787, 5.998, 8.789], [10.26, 1.347, 16.981], [8.004, 4.108, 10.001], [2.177, 0.62, 5.846], [10.296, 10.442, 9.128], [7.776, 4.787, 12.546], [2.962, 1.587, 9.708], [8.057, 2.173, 11.606], [8.821, 9.131, 5.769], [3.919, 3.954, 6.198], [5.776, 3.847, 8.246], [0.394, 7.495, 6.101], [2.238, 0.575, 7.454], [6.264, 9.827, 5.586], [5.744, 10.15, 11.568], [7.304, 8.705, 6.214], [3.311, 1.649, 11.281], [1.228, 5.665, 9.257], [9.768, 7.14, 19.053], [8.841, 0.189, 9.829], [5.776, 5.652, 9.785], [1.034, 8.906, 12.712], [3.384, 4.784, 12.118], [7.601, 5.665, 6.296], [6.919, 4.729, 9.05], [8.572, 0.662, 11.384], [5.284, 9.147, 12.754], [7.612, 5.646, 7.919], [3.791, 5.984, 11.106], [9.173, 5.46, 5.85], [9.96, 0.435, 12.188], [2.057, 3.175, 7.837], [10.387, 9.056, 6.257], [0.802, 9.791, 10.238], [5.102, 0.3, 6.242], [8.705, 5.516, 13.683], [5.566, 8.991, 8.592], [1.303, 4.324, 10.182], [0.892, 10.236, 11.815], [8.434, 3.714, 11.515], [7.103, 7.134, 5.759], [8.066, 6.742, 14.464], [1.957, 2.213, 5.424], [0.536, 5.107, 11.526], [1.336, 4.87, 5.94], [5.682, 9.455, 10.115], [10.12, 6.047, 12.972], [3.457, 3.226, 11.679], [0.53, 6.483, 10.552], [4.758, 0.946, 11.563], [7.305, 10.327, 11.894], [4.967, 9.538, 17.89], [6.336, 0.555, 18.23], [7.019, 5.188, 16.97], [1.324, 7.191, 23.082], [3.729, 8.264, 16.557], [5.133, 2.14, 16.211], [8.324, 5.825, 24.558], [10.074, 4.526, 24.186], [4.826, 1.942, 23.085], [4.826, 5.822, 24.554], [9.958, 2.682, 20.158], [8.516, 7.274, 21.047], [1.782, 10.457, 18.55], [6.616, 0.89, 20.138], [6.572, 9.775, 24.184], [6.577, 4.529, 24.185], [10.482, 1.376, 18.659], [10.136, 5.67, 20.336], [6.572, 8.302, 22.792], [5.332, 9.715, 20.182], [1.323, 1.94, 23.086], [1.227, 7.085, 20.969], [1.323, 8.631, 24.607], [8.322, 0.573, 24.561], [7.184, 7.064, 16.229], [9.905, 8.806, 20.282], [10.072, 9.776, 24.185], [3.075, 3.052, 22.8], [10.074, 3.052, 22.798], [8.321, 8.632, 24.604], [4.827, 3.382, 24.611], [8.665, 4.333, 20.952], [5.613, 7.378, 15.127], [8.329, 1.756, 20.892], [8.918, 0.604, 16.528], [4.82, 0.573, 24.556], [10.074, 8.302, 22.795], [3.074, 8.303, 22.794], [4.334, 4.406, 20.77], [8.323, 7.19, 23.079], [5.644, 3.652, 17.447], [8.941, 4.352, 14.824], [4.823, 7.19, 23.08], [3.075, 4.526, 24.187], [1.223, 9.745, 20.59], [1.325, 5.821, 24.555], [4.313, 4.847, 16.256], [6.61, 4.375, 20.77], [9.742, 4.158, 18.769], [3.635, 3.084, 18.535], [6.63, 7.914, 20.14], [3.574, 10.456, 14.566], [8.325, 3.383, 24.611], [9.537, 5.982, 16.758], [10.071, 5.773, 22.599], [1.544, 6.732, 17.815], [8.324, 1.94, 23.086], [4.586, 7.468, 20.998], [1.323, 3.38, 24.614], [3.066, 0.524, 22.6], [6.588, 5.96, 19.775], [3.074, 5.775, 22.6], [10.07, 0.524, 22.601], [3.311, 9.52, 20.888], [4.823, 8.63, 24.608], [6.571, 0.524, 22.6], [3.223, 1.378, 15.786], [6.308, 8.008, 18.161], [1.321, 0.572, 24.559], [6.576, 5.774, 22.597], [6.577, 3.053, 22.797], [3.072, 9.778, 24.185], [5.834, 9.868, 15.996], [2.282, 5.763, 15.284], [2.722, 3.109, 14.95], [1.232, 0.745, 16.582], [10.248, 7.747, 17.102], [1.256, 7.261, 13.737], [3.492, 0.389, 17.495], [8.039, 9.612, 20.133], [3.209, 7.717, 13.782], [8.929, 4.192, 16.707], [3.228, 2.798, 20.261], [6.431, 3.076, 19.272], [3.046, 6.012, 20.316], [0.152, 9.25, 18.316], [3.041, 0.843, 19.932], [3.127, 6.554, 16.967], [10.267, 2.877, 16.49], [4.546, 8.774, 14.425], [4.931, 1.92, 21.014], [0.696, 7.986, 15.495], [3.118, 8.878, 19.017], [7.145, 1.269, 14.374], [1.305, 2.306, 20.953], [8.6, 8.417, 16.67], [1.557, 4.652, 20.174], [7.497, 2.817, 16.862], [7.021, 0.972, 16.048]]}, "structure_after_r2SCAN": {"cell_angstrom": [10.5, 10.5, 30.0], "elements": "O O O O O O O O O O Si O O Si O Si O Si Si Si O O Si O Si Si O O O O O O O O O Si Si Si Si O O O O Si Si Si Si O O O O O O Si O Si Si Si O Si Si O O O Si O O O O O O O Hf O O Hf O O O Hf Hf O Hf O Hf Hf Hf Hf O Hf O O Hf O O O Hf Hf Hf O O O O O O O O O O O O Hf Hf O Hf Hf O O O Hf O O Hf O O O O O Hf O O O O O O Hf O O Hf O O O O Hf O O O O Nb Zr O O O Nb Nb O Zr O O Nb O Nb O O O O O O O O Nb", "tags": "000000101001100110010111001110000001011111110011010100101011101010111111111211222211112211212122112222211112221211221211111121212122122122112222111111111111111111111111111", "positions_angstrom": [[5.554, 1.892, 6.362], [6.562, 4.452, 5.854], [10.26, 9.547, 7.8], [0.335, 1.472, 8.918], [4.855, 10.169, 7.727], [3.696, 0.195, 5.386], [9.997, 3.811, 11.745], [0.95, 10.071, 5.473], [3.892, 5.988, 18.509], [6.982, 8.707, 7.828], [5.445, 3.518, 6.656], [4.111, 4.823, 13.564], [2.089, 0.806, 12.036], [2.313, 3.588, 6.29], [0.058, 5.784, 8.065], [4.268, 6.29, 9.55], [1.815, 5.163, 12.553], [0.138, 5.9, 6.451], [1.889, 1.726, 8.522], [3.279, 4.512, 14.919], [4.656, 7.613, 8.632], [2.778, 5.998, 8.808], [10.222, 1.375, 16.955], [8.008, 4.107, 9.996], [2.177, 0.62, 5.846], [10.296, 10.442, 9.128], [7.752, 4.73, 12.544], [2.959, 1.563, 9.709], [8.024, 2.142, 11.584], [8.821, 9.131, 5.769], [3.919, 3.954, 6.198], [5.776, 3.847, 8.246], [0.394, 7.495, 6.101], [2.238, 0.575, 7.454], [6.264, 9.827, 5.586], [5.735, 10.102, 11.583], [7.304, 8.705, 6.214], [3.302, 1.612, 11.279], [1.22, 5.652, 9.253], [9.721, 7.152, 19.027], [8.837, 0.172, 9.826], [5.777, 5.654, 9.785], [1.006, 8.894, 12.701], [3.371, 4.744, 12.115], [7.601, 5.665, 6.296], [6.919, 4.729, 9.05], [8.551, 0.633, 11.375], [5.288, 9.078, 12.764], [7.612, 5.646, 7.919], [3.791, 5.941, 11.11], [9.173, 5.46, 5.85], [9.939, 0.425, 12.188], [2.057, 3.175, 7.837], [10.387, 9.056, 6.257], [0.795, 9.785, 10.237], [5.102, 0.3, 6.242], [8.655, 5.498, 13.671], [5.566, 8.991, 8.592], [1.279, 4.285, 10.146], [0.869, 10.23, 11.81], [8.419, 3.677, 11.501], [7.103, 7.134, 5.759], [7.972, 6.726, 14.413], [1.957, 2.213, 5.424], [0.527, 5.042, 11.493], [1.336, 4.87, 5.94], [5.682, 9.433, 10.122], [10.08, 5.999, 12.974], [3.456, 3.186, 11.684], [0.52, 6.445, 10.565], [4.732, 0.886, 11.586], [7.296, 10.291, 11.905], [4.908, 9.501, 17.849], [6.278, 0.524, 18.202], [6.885, 5.132, 16.952], [1.292, 7.153, 23.066], [3.619, 8.262, 16.529], [5.08, 2.086, 16.178], [8.292, 5.788, 24.542], [10.042, 4.488, 24.171], [4.794, 1.904, 23.07], [4.794, 5.785, 24.539], [9.927, 2.689, 20.14], [8.499, 7.251, 21.027], [1.737, 10.443, 18.511], [6.571, 0.861, 20.098], [6.54, 9.737, 24.168], [6.545, 4.492, 24.169], [10.442, 1.396, 18.634], [10.077, 5.678, 20.301], [6.54, 8.265, 22.777], [5.278, 9.692, 20.16], [1.291, 1.903, 23.071], [1.197, 7.056, 20.953], [1.291, 8.593, 24.592], [8.29, 0.535, 24.546], [7.15, 7.019, 16.216], [9.859, 8.809, 20.244], [10.04, 9.739, 24.17], [3.043, 3.014, 22.785], [10.042, 3.015, 22.783], [8.289, 8.594, 24.589], [4.795, 3.345, 24.596], [8.639, 4.318, 20.943], [5.52, 7.302, 15.187], [8.288, 1.755, 20.864], [8.894, 0.617, 16.498], [4.788, 0.535, 24.541], [10.042, 8.264, 22.779], [3.042, 8.266, 22.779], [4.29, 4.357, 20.754], [8.291, 7.153, 23.064], [5.562, 3.598, 17.407], [8.888, 4.364, 14.846], [4.791, 7.153, 23.065], [3.043, 4.488, 24.172], [1.175, 9.728, 20.557], [1.293, 5.784, 24.54], [4.183, 4.775, 16.272], [6.584, 4.316, 20.752], [9.666, 4.179, 18.738], [3.557, 3.05, 18.52], [6.574, 7.882, 20.12], [3.53, 10.385, 14.548], [8.293, 3.346, 24.596], [9.226, 6.058, 16.784], [10.039, 5.736, 22.584], [1.417, 6.702, 17.7], [8.292, 1.902, 23.071], [4.542, 7.436, 20.98], [1.291, 3.342, 24.599], [3.034, 0.487, 22.585], [6.548, 5.923, 19.797], [3.042, 5.738, 22.585], [10.038, 0.486, 22.586], [3.255, 9.47, 20.855], [4.791, 8.593, 24.592], [6.539, 0.487, 22.585], [3.18, 1.324, 15.742], [6.244, 7.969, 18.164], [1.289, 0.534, 24.544], [6.544, 5.737, 22.582], [6.545, 3.015, 22.782], [3.04, 9.74, 24.17], [5.781, 9.817, 15.975], [2.199, 5.723, 15.244], [2.633, 3.051, 14.931], [1.184, 0.752, 16.557], [10.119, 7.761, 17.056], [1.195, 7.225, 13.688], [3.448, 0.368, 17.471], [7.98, 9.593, 20.11], [3.158, 7.658, 13.761], [8.823, 4.18, 16.721], [3.175, 2.745, 20.24], [6.374, 3.051, 19.237], [3.009, 5.943, 20.308], [0.09, 9.252, 18.272], [3.01, 0.811, 19.912], [3.033, 6.535, 16.922], [10.21, 2.909, 16.492], [4.496, 8.703, 14.416], [4.906, 1.891, 21.003], [0.54, 7.933, 15.427], [3.059, 8.86, 18.988], [7.088, 1.222, 14.353], [1.259, 2.261, 20.947], [8.487, 8.483, 16.642], [1.498, 4.606, 20.142], [7.436, 2.782, 16.834], [6.985, 0.916, 16.018]]}, "run_times": ["melt and quench of 2 cells with the learned potential PET-MAD, 64 runs (171 atoms): 4,089 to 6,558 s each on 4 vCPUs (AMD EPYC).", "r²SCAN relaxation, 128 runs (171 atoms): 105 to 1,025 s each on 16 vCPUs (AMD EPYC, Intel Xeon).", "HSE06 single point, 4 runs (171 atoms): 503 to 756 s each on 16 vCPUs (AMD EPYC)."]}